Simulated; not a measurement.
{"formula": "Ba5Bi5O13", "space_group": "C2", "property": "elastic stiffness", "method": {"name": "r²SCAN, from the stresses under small strains with the atoms relaxed, at 0 K", "program": "dft", "known_error": "In our tests of r²SCAN on semiconductors and insulators without moments, the bulk modulus was typically 6% from the measured one (167 crystals), and the shear modulus 4%, mostly too high (57)."}, "notes": ["The values leave out spin–orbit coupling."], "caution": "Some of these results are doubtful; see the notes after them.", "values": {"bulk_modulus_GPa": null, "shear_modulus_GPa": null, "young_modulus_GPa": null, "poisson_ratio": null, "elastically_stable": null, "elastic_constants_GPa": null, "density_g_per_cm3": 7.65}, "structure": {"cell": {"a": 11.178, "b": 5.965, "c": 25.752, "beta": 101.39}, "sites": [["Ba", "4c", 0.0749, 0, 0.1492], ["Ba", "4c", 0.0407, 0.5962, 0.6512], ["Ba", "4c", 0.1573, 0.1412, 0.4541], ["Ba", "4c", 0.148, 0.4428, 0.9593], ["Ba", "4c", 0.221, 0.0389, 0.7501], ["Bi", "2a", 0, 0.9656, 0], ["Bi", "2b", 0, 0.6395, 0.5], ["Bi", "4c", 0.1181, 0.0607, 0.3006], ["Bi", "4c", 0.0742, 0.5214, 0.8011], ["Bi", "4c", 0.2267, 0.4703, 0.1059], ["Bi", "4c", 0.1904, 0.1181, 0.6029], ["O", "4c", 0.0004, 0.323, 0.2656], ["O", "4c", 0.0133, 0.813, 0.7442], ["O", "4c", 0.0886, 0.5384, 0.1684], ["O", "4c", 0.0294, 0.1355, 0.6325], ["O", "4c", 0.1612, 0.9429, 0.9547], ["O", "4c", 0.1074, 0.655, 0.4423], ["O", "4c", 0.1223, 0.4063, 0.5426], ["O", "4c", 0.0771, 0.2446, 0.0509], ["O", "4c", 0.1262, 0.9047, 0.539], ["O", "4c", 0.1487, 0.7511, 0.0683], ["O", "4c", 0.2485, 0.3325, 0.3442], ["O", "4c", 0.1336, 0.192, 0.8437], ["O", "4c", 0.2306, 0.0484, 0.2433]], "relaxed_in": "r²SCAN", "starting_structure": "a calculated one from the Alexandria database"}, "ground_state": {"method": "r²SCAN", "program": "dft", "energy_above_hull_meV_per_atom": 57, "magnetic_order": "none"}, "notes_on_the_results": {"notes": ["A strain of about 1% moves atoms by up to 0.58 Å, too far for the stresses to be taken as linear in it, so there are no reliable elastic constants. The crystal is very soft along that motion, or unstable. Atoms of the site O5, counting that element's sites in the structure's order, move furthest, one of them roughly along [2−21], under the strain ε₂ = +1%, ε₄ = −1.5% (x along a and y in the plane of a and b).", "A linear fit to the stresses all the same gives, in GPa, C₁₁ = 83.2, C₁₂ = 46.7, C₁₃ = 16.7, C₂₂ = 88.6, C₂₃ = 41.4, C₃₃ = 78.7, C₄₄ = 10.7, C₅₅ = 21.5, C₆₆ = 22.0, C₁₅ = 6.6, C₂₅ = 9.6, C₃₅ = −0.8, C₄₆ = −14.4 (atoms relaxed under strains of about 1%, x along a and y in the plane of a and b). Hill's mean of those gives a bulk modulus of 49.4 GPa and a shear modulus of 12.1 GPa. These numbers may be far off, and don't count as results.", "The remaining notes are on the crystal's structure and ground state.", "The crystal's relaxation moved far from the starting structure.", "The ground state's band edges weren't searched for again with spin–orbit coupling, so its gap with that may be too wide.", "At its size, the gap in r²SCAN is typically 20 to 40% too narrow, by our tests, and can be under half the real one."]}, "run_times": {"this_property": ["r²SCAN relaxation in a fixed cell for the elastic constants, 8 runs (46 atoms, 80 k-points): from 4.7 min (10 steps) to 17 min (17 steps) on 16 vCPUs (AMD EPYC), summing to 73 min."]}}